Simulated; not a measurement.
{"formula": "Ca2NiGe2", "space_group": "C2/m", "property": "orbital make-up of the electronic states", "method": {"name": "r²SCAN, with Löwdin's projections of the states", "program": "our DFT code", "known_error": "In our tests on 61 crystals, our DFT code and VASP agreed within 0.05 eV on a centre and 1 point on a share nine times in ten, but another choice of orbitals often changes a share by 10 to 60% of itself, and typically moves a centre by 0.1 eV, or by 0.3 for an early metal's d and 0.7 for a metal's p."}, "notes": ["Our DFT code projects the states on free atoms' orbitals, made orthogonal by Löwdin's method, and our own script averages over energy, so counts and shares are approximate.", "A shell's centre is the mean energy of the middle 80% of its filled states, over all its element's atoms, and its marks are the means around their 10% and 90% points. Its count includes its share of the bonds, so a formally empty shell has one too.", "Energies are from the Fermi level, and states are counted down to −12 eV, or −17 for Ge 4s and Ge 4p. A shell may have gaps between its marks, so its centre is a mean and needn't be a level. Weight in a distant band can pull a mark far out, and the centre too.", "Densities of states are of both spins, and are converged to about 5%, except beside narrow peaks and in dips. Those at the Fermi level are averaged over about 0.1 eV, so beside a steep edge they take in its tail.", "The rest of the states lies in shells that aren't named, such as most elements' outer s, or in no orbital, as between the atoms. Most metals' empty p shells aren't projected on, so their neighbours' counts and shares take in part of that weight.", "The empty d shell of Ca is projected on for the shares, and not for the counts.", "The d shell of Ca is wide enough to take in part of the neighbours' states, so its weight at the Fermi level can be too high."], "values": {"filled_shells": {"Ni 3d": {"electrons_per_atom": 8.9, "centre_eV": -1.8, "lower_mark_eV": -2.8, "upper_mark_eV": -0.8}, "Ge 4s": {"electrons_per_atom": 1.6, "centre_eV": -8.39, "lower_mark_eV": -9.8, "upper_mark_eV": -4.8}, "Ge 4p": {"electrons_per_atom": 3.6, "centre_eV": -2.28, "lower_mark_eV": -4.5, "upper_mark_eV": -0.5}}, "states_at_the_fermi_level_per_eV_per_atom": 0.44, "mean_states_per_eV_per_atom_in_ranges_from_the_fermi_level": {"−1.5 to 0 eV": 0.78, "−0.3 to 0 eV": 0.52, "0 to 0.3 eV": 0.44, "0 to 1.5 eV": 0.4}, "shares_at_the_fermi_level_percent": {"Ge 4p": 39, "Ni 3d": 28, "Ca 3d": 25, "Ge 4s": 2, "the rest": 7}, "states_at_the_fermi_level_per_eV_per_atom_of_its_element": {"Ca 3d": 0.27, "Ni 3d": 0.62, "Ge 4s": 0.021, "Ge 4p": 0.42}}, "structure": {"cell": {"a": 10.699, "b": 4.266, "c": 10.323, "beta": 118.71}, "sites": [["Ca", "4i", 0.0026, 0, 0.3316], ["Ca", "4i", 0.1874, 0, 0.1084], ["Ni", "4i", 0.2776, 0, 0.642], ["Ge", "4i", 0.3382, 0, 0.4384], ["Ge", "4i", 0.4919, 0, 0.1221]], "relaxed_in": "r²SCAN", "starting_structure": "a calculated one, made by putting other elements into a structure from the Materials Project or the Crystallography Open Database and relaxing it with the learned potential PET-OMat"}, "ground_state": {"method": "r²SCAN", "program": "our DFT code", "energy_above_hull_meV_per_atom": 17, "magnetic_order": "none"}, "notes_on_the_results": {"notes": ["Within 1.5 eV of the Fermi level the density of states, per eV and atom and averaged over about 0.1 eV, is highest (1.39) at the lower end of that range. Within 1.5 eV of the Fermi level it is lowest (0.24) at +0.80 eV."]}, "run_times": {"this_property": ["Our DFT code, r²SCAN single point with density of states, 2 runs (10 atoms, 9×9×9 k-mesh, 17×17×17 k-mesh for the density of states): 1.9 min each on 16 vCPUs (AMD EPYC).", "Of these, the runs added for the analysis of the shells (methods run: r²SCAN) used 30 vCPU-minutes.", "Of these, the runs added for the analysis of the Fermi level (methods run: r²SCAN) used 30 vCPU-minutes.", "A calculation may also rest on runs that weren't added for it."]}}